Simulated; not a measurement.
{"formula": "Ag3NbTe4", "space_group": "P-43m", "property": "quasiparticle band gap", "method": {"name": "G₀W₀ from r²SCAN, without phonons or spin–orbit coupling, but for the values that name the coupling", "program": "dft", "known_error": "In our tests on nine chalcogenides, nitrides and silicides of early transition metals, G₀W₀ from r²SCAN missed the measured gap by 0.15 eV on average, and was usually too wide."}, "notes": ["For the gap with spin–orbit coupling, each band edge is moved as the coupling moves it in r²SCAN.", "The DFT code gives the quasiparticle levels, and our own scripts extrapolate them in plane waves and k-points and interpolate them onto a denser mesh of k-points.", "Coordinates of k are in the reciprocal axes of the conventional cell."], "values": {"band_gap_eV": 1.83, "gap_type": "indirect", "valence_top_at": "R", "conduction_bottom_at": "X", "least_direct_gap_eV": 2.21, "least_direct_gap_at": "near k = (0.5, 0.5, 0.19)", "numerical_error_eV": 0.07, "quasiparticle_weight_at_valence_top": 0.77, "quasiparticle_weight_at_conduction_bottom": 0.74, "gap_between_the_same_states_in_r²SCAN_eV": 1.2, "gap_between_the_same_states_with_bare_exchange_eV": 7.4, "band_gap_with_spin_orbit_eV": 1.73, "least_direct_gap_with_spin_orbit_eV": 2.19}, "structure": {"cell": {"a": 6.336}, "sites": [["Ag", "3c", 0, 0.5, 0.5], ["Nb", "1b", 0.5, 0.5, 0.5], ["Te", "4e", 0.2533, 0.2533, 0.2533]], "relaxed_in": "r²SCAN+rVV10", "starting_structure": "a calculated one, made by putting other elements into a structure from the Materials Project or the Crystallography Open Database and relaxing it with the learned potential PET-OMat"}, "ground_state": {"method": "r²SCAN+rVV10", "program": "dft", "energy_above_hull_meV_per_atom": 9, "band_gap_eV": 1.18, "band_gap_with_spin_orbit_eV": 1.09, "magnetic_order": "none"}, "notes_on_the_results": {"notes": ["G₀W₀ starts from r²SCAN without rVV10, whose gap on this structure is 1.20 eV.", "On 64 k-points, with the screening and the empty bands cut off at 100 eV, G₀W₀'s gap is an unconverged 1.88 eV. Extrapolating the mesh, from 32 and 64 points, changes that by 0.00 eV. Extrapolating the basis, by runs with harder PAW files and cutoffs of up to 260 eV on a coarser mesh, and by a remainder that is fitted to higher cutoffs in small cells, changes it by −0.05 eV. The numerical error is about ±0.07 eV, mostly from the basis."]}, "run_times": {"this_property": ["G₀W₀@r²SCAN quasiparticle energies with their ground state, 4 runs (8 atoms): from 15 s (4 k-points, 645 bands, 100 eV screening cutoff) to 73 s (32 k-points, 645 bands, 100 eV screening cutoff) on 4 vCPUs (Intel Xeon), summing to 2.8 min.", "G₀W₀@r²SCAN quasiparticle energies with their ground state, 2 runs (8 atoms): 18 s (4×4×4 k-mesh, 645 bands, 100 eV screening cutoff) and 30 s (4 k-points, 2,489 bands, 260 eV screening cutoff) on 16 vCPUs (AMD EPYC).", "r²SCAN single point, 2 runs (8 atoms): 8 s (54 k-points) and 13 s (256 k-points) on 4 vCPUs (AMD EPYC).", "r²SCAN single point with band energies, 2 runs (8 atoms, 54 k-points): 11 s (bands at 13 k-points) and 13 s (bands at 19 k-points) on 4 vCPUs (AMD EPYC).", "r²SCAN+SOC single point with band energies (8 atoms, 54 k-points, with a search for the band edges over many further k-points): 10 s on 16 vCPUs (AMD EPYC).", "r²SCAN single point with band energies (8 atoms, 54 k-points, bands at 1 k-point): 13 s on 4 vCPUs (Intel Xeon).", "r²SCAN+rVV10 single point with band energies (8 atoms, 54 k-points, bands at 2 k-points): 11 s on 4 vCPUs (Intel Xeon).", "Together these used 31 vCPU-minutes."]}}